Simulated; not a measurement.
{"molecule": "PMe2(NHtBu)", "what": "How (tert-butylamino)dimethylphosphine ionises, takes up an electron and breaks into ions, in the gas", "formula": "C6H16NP", "ligands": {"Me": "methyl", "NHtBu": "tert-butylamido"}, "about": "Each species is calculated as one molecule in vacuum, in its lowest form found. Molecules are chosen to fill series, and some have never been made.", "series": ["The ions of MMe2(NHtBu), in the gas", "The ions of P(NHtBu)X2, in the gas", "The ions of PMe2X, in the gas", "Ions by the loss of Me from MMe2(NHtBu), in the gas", "Ions by the loss of X from P(NHtBu)X2, in the gas", "Ions by the loss of Me from PMe2X, in the gas", "Ions by the loss of NHtBu from MMe2(NHtBu), in the gas", "Ions by the loss of NHtBu from P(NHtBu)X2, in the gas", "Ions by the loss of X from PMe2X, in the gas"], "method": {"program": "PySCF 2.15.1, with density fitting. Our own code converges most of its orbitals, by direct minimisation, moves the atoms, and does some of its sums in a faster order.", "structures": "Relaxed in ωB97X-D3(BJ) and def2-TZVP (def2-SVP on C and H past 12 atoms), with core potentials beyond Kr, and with diffuse s and p functions for an anion. Differences of its forces gave the harmonic vibrations. Hirshfeld's charges and spins rest on spherical, spin-restricted Hartree–Fock atoms in their ground configurations, with fractional fillings.", "search": "A neutral's shapes, conformers and spins were searched with the learned potential OrbMol-v2, and then with DFT. Each ion was relaxed in its likely spins, first in def2-SVP, from the neutral's structure, from forms that the potential proposed and, with up to 8 atoms, from stretched and bent ones. It's the lowest form that any start reached, even if its bonds changed. Other isomers weren't searched for, and may lie lower.", "energies": "Differences of single points on those structures, with all electrons and scalar relativity (X2C), in x2c-TZVPPall with diffuse s, p and d functions (on H, x2c-TZVPall with a diffuse s). Each electronic state is the lowest found in ωB97X-D3(BJ), and the other methods start from it. Open shells are unrestricted, and so is a singlet where that was found to lower it. The main method is ωB97M-V, whose VV10 term is added after convergence, and B2GP-PLYP is a double hybrid. Each species has the spin that is lowest in ωB97M-V, unless all three other functionals put another lower. PBE0, and r²SCAN more so, tend to spread a hole or an extra electron too widely, which makes such ions too stable. An anion counts only if it holds its electron, in ωB97M-V and at its own structure, since the energy of one that doesn't depends on the basis.", "CCSD(T)": "On BHandHLYP's determinant of the same state, in x2c-QZVPPall with diffuse s to f functions (on H, x2c-TZVPPall with diffuse s and p). The empty orbitals are cut to the natural ones with fillings over about 10⁻⁴, and MP2 adds the rest. The valence is correlated, with the outer core of groups 1 to 12 and the filled d shell of groups 13 and 14. It isn't extrapolated to a complete basis.", "shared_terms": "Every method's value includes the same spin–orbit shift, from two-component X2C with Boettger's screening, in a split-valence basis, with 30% exact and 70% non-collinear Slater exchange, whose spin part is scaled where a transition metal's spin would otherwise change. In tests that scaling itself lowered a state by up to 0.14 eV (2% of an ionisation energy), and which states had it isn't recorded. The shift can also miss much of a degenerate level's lowering, which matters most in small radicals of heavy metals. Adiabatic values and thresholds are for 0 K, with the same unscaled zero-point energies. Vertical ones have none. An affinity is positive where the anion lies below the neutral.", "neutrals_whose_search_was_refined_in_PBE0-D3(BJ)_in_dft": ["PMe2(NHtBu)", "CH3", "PMe2", "NHtBu"]}, "checks_against_measurements": ["On 58 measured vertical ionisation energies of main-group molecules (all closed-shell, and mostly halides, hydrides and organics), ωB97M-V is off by a mean of 0.14 eV (1.3%), which passes the limit of 3% that was set beforehand, as do its trends. It had no case like this one, so this counts as unchecked.", "On 34 measured adiabatic ionisation energies of main-group molecules (mostly small hydrides, halides and alkyls, and none of Ga, In, Sn or Zn), ωB97M-V is off by a mean of 0.16 eV (1.6%), which passes the limit of 3% that was set beforehand, as do its trends. It had no case like this one, so this counts as unchecked.", "On 16 measured thresholds of dissociative ionisation (of halomethanes, three hydrides and three carbonyls), ωB97M-V is off by a mean of 0.25 eV (2.1%), which passes the limit of 3% that was set beforehand, as do its trends. It had no case like this one, so this counts as unchecked.", "Vertical affinities and the other thresholds have no check of their own."], "check_of_the_search": "120 of these molecules, of up to 25 atoms, were drawn at random and calculated again from other starts, with twice the search. Of 63 main-group ones, 59 kept their ionisation energies and adiabatic affinity within 0.05 eV (about 0.5% of an ionisation energy), and in 1 a value changed by over 0.2 eV or only one search found the ion. Of 57 with a transition metal, 54 kept their ionisation energies and adiabatic affinity within 0.05 eV (about 0.5% of an ionisation energy), and in none a value changed by over 0.2 eV or only one search found the ion.", "check_in_a_second_code": "Psi4 1.11 repeated ωB97M-V's single points for 56 small molecules drawn at random, from its own first guess and with no search for the electronic state. Of 99 adiabatic ionisation energies and affinities, 88 agree within 0.02 eV (about 0.2% of an ionisation energy, or 1% of an affinity), and 9 differ by over 0.1 eV. In 8 of those Psi4's total energies are the higher, as they would be if it stopped in a higher state. The median difference is 0.3 meV. ", "ionisation": {"vertical_ionisation_energy": {"eV": {"ωB97M-V": 8.42, "PBE0-D3(BJ)": 8.22, "r²SCAN-D4": 8.08, "B2GP-PLYP-D3(BJ)": 8.34, "CCSD(T)": 8.49}, "agreement": "They agree on its sign, and span 0.41 eV (5% of ωB97M-V's).", "of_which_eV": {"spin–orbit": 0.0}}, "adiabatic_ionisation_energy": {"eV": {"ωB97M-V": 7.22, "PBE0-D3(BJ)": 7.0, "r²SCAN-D4": 6.93, "B2GP-PLYP-D3(BJ)": 7.1, "CCSD(T)": 7.27}, "agreement": "They agree on its sign, and span 0.34 eV (5% of ωB97M-V's).", "of_which_eV": {"zero-point": 0.01, "spin–orbit": 0.0}}, "the_ion's_relaxation_from_the_neutral's_structure_in_ωB97M-V_eV": -1.22, "the_orbital_that_is_emptied_in_ωB97M-V": {"percent_on": {"P 3p": 62, "P 3s": 14, "H 1s": 11, "C 2p": 9}, "rms_radius_Å": 1.7, "without_that_electron_it_is_a": "doublet"}}, "attachment": {"notes": ["At the neutral's structure, PMe2(NHtBu)⁻ isn't bound in these calculations, so no vertical affinity is given.", "No form of PMe2(NHtBu)⁻ was found that holds its electron and lies less than 1 eV above PMe2(NHtBu), in ωB97X-D3(BJ) and without zero-point energy."]}, "breaking": {"a_threshold_is": "The least energy that an electron has to bring, for two parts at rest in their lowest forms. An ion can appear later than that, since no barrier or rate of breaking is calculated, and attachment happens only at the molecule's resonances, which aren't calculated either. A negative threshold means that the step gives out energy. To break a bond into neutrals or an ion pair, an electron usually has to excite the molecule first, which can take several eV more than the energy given. Only the breaks that are listed were calculated, and another, such as one within a ligand or the loss of H2 or HX, may need less.", "breaks": [{"parts": [{"species": "PMe(NHtBu)", "name": "(tert-butylamido)(methyl)phosphorus", "spins": {"PMe(NHtBu)": "doublet", "PMe(NHtBu)⁺": "singlet", "PMe(NHtBu)⁻": "singlet"}, "in_ωB97M-V_eV": {"adiabatic ionisation energy": 6.08, "adiabatic electron affinity": 0.48}}, {"species": "CH3", "name": "methyl radical", "spins": {"CH3": "doublet", "CH3⁺": "singlet", "CH3⁻": "singlet"}, "in_ωB97M-V_eV": {"adiabatic ionisation energy": 9.74, "adiabatic electron affinity": 0.05}}], "thresholds": [{"bond dissociation energy at 0 K": "PMe2(NHtBu) → PMe(NHtBu) + CH3", "eV": {"ωB97M-V": 2.98, "PBE0-D3(BJ)": 2.85, "r²SCAN-D4": 2.65, "B2GP-PLYP-D3(BJ)": 2.85, "CCSD(T)": 2.94}, "agreement": "They agree on its sign, and span 0.33 eV (11% of ωB97M-V's).", "of_which_eV": {"zero-point": -0.24, "spin–orbit": 0.0}}, {"dissociative ionisation": "e⁻ + PMe2(NHtBu) → PMe(NHtBu)⁺ + CH3 + 2 e⁻", "eV": {"ωB97M-V": 9.07, "PBE0-D3(BJ)": 9.07, "r²SCAN-D4": 8.88, "B2GP-PLYP-D3(BJ)": 8.96, "CCSD(T)": 9.09}, "agreement": "They agree on its sign, and span 0.21 eV (2% of ωB97M-V's).", "of_which_eV": {"zero-point": -0.2, "spin–orbit": 0.0}, "dissociation_energy_of_PMe2(NHtBu)⁺_into_these_in_ωB97M-V_eV": 1.84}, {"dissociative ionisation": "e⁻ + PMe2(NHtBu) → PMe(NHtBu) + CH3⁺ + 2 e⁻", "eV": {"ωB97M-V": 12.72, "PBE0-D3(BJ)": 12.84, "r²SCAN-D4": 12.8, "B2GP-PLYP-D3(BJ)": 12.62, "CCSD(T)": 12.75}, "agreement": "They agree on its sign, and span 0.22 eV (2% of ωB97M-V's).", "of_which_eV": {"zero-point": -0.2, "spin–orbit": 0.0}, "dissociation_energy_of_PMe2(NHtBu)⁺_into_these_in_ωB97M-V_eV": 5.5}, {"dissociative attachment": "e⁻ + PMe2(NHtBu) → PMe(NHtBu)⁻ + CH3", "eV": {"ωB97M-V": 2.5, "PBE0-D3(BJ)": 2.48, "r²SCAN-D4": 2.28, "B2GP-PLYP-D3(BJ)": 2.45, "CCSD(T)": 2.41}, "agreement": "They agree on its sign, and span 0.22 eV (9% of ωB97M-V's).", "of_which_eV": {"zero-point": -0.29, "spin–orbit": 0.0}}, {"dissociative attachment": "e⁻ + PMe2(NHtBu) → PMe(NHtBu) + CH3⁻", "eV": {"ωB97M-V": 2.93, "PBE0-D3(BJ)": 2.92, "r²SCAN-D4": 2.78, "B2GP-PLYP-D3(BJ)": 2.89, "CCSD(T)": 2.89}, "agreement": "They agree on its sign, and span 0.15 eV (5% of ωB97M-V's).", "of_which_eV": {"zero-point": -0.27, "spin–orbit": 0.0}}, {"ion pair": "e⁻ + PMe2(NHtBu) → PMe(NHtBu)⁺ + CH3⁻ + e⁻", "eV": {"ωB97M-V": 9.01, "PBE0-D3(BJ)": 9.14, "r²SCAN-D4": 9.01, "B2GP-PLYP-D3(BJ)": 9.01, "CCSD(T)": 9.03}, "agreement": "They agree on its sign, and span 0.13 eV (1% of ωB97M-V's).", "of_which_eV": {"zero-point": -0.23, "spin–orbit": 0.0}}]}, {"parts": [{"species": "PMe2", "name": "dimethylphosphorus", "spins": {"PMe2": "doublet", "PMe2⁺": "singlet", "PMe2⁻": "singlet"}, "in_ωB97M-V_eV": {"adiabatic ionisation energy": 7.76, "adiabatic electron affinity": 0.6}}, {"species": "NHtBu", "name": "tert-butylaminyl radical", "spins": {"NHtBu": "doublet", "NHtBu⁺": "singlet", "NHtBu⁻": "singlet"}, "in_ωB97M-V_eV": {"adiabatic ionisation energy, to NHtBu⁺ (rearranged)": 4.91, "adiabatic electron affinity": 0.74}, "notes": ["NHtBu⁺ has 1 stretched or broken C–C bond (2.46 Å) and 1 new C–N contact at a bonding distance (1.47 Å).", "In the search's def2-SVP, the lowest form with the neutral's bonds is a triplet 4.4 eV higher, which may not be a minimum."]}], "thresholds": [{"bond dissociation energy at 0 K": "PMe2(NHtBu) → PMe2 + NHtBu", "eV": {"ωB97M-V": 3.29, "PBE0-D3(BJ)": 3.1, "r²SCAN-D4": 2.92, "B2GP-PLYP-D3(BJ)": 3.19, "CCSD(T)": 3.26}, "agreement": "They agree on its sign, and span 0.37 eV (11% of ωB97M-V's).", "of_which_eV": {"zero-point": -0.18, "spin–orbit": 0.0}}, {"dissociative ionisation": "e⁻ + PMe2(NHtBu) → PMe2⁺ + NHtBu + 2 e⁻", "eV": {"ωB97M-V": 11.05, "PBE0-D3(BJ)": 11.07, "r²SCAN-D4": 10.96, "B2GP-PLYP-D3(BJ)": 11.11, "CCSD(T)": 11.21}, "agreement": "They agree on its sign, and span 0.25 eV (2% of ωB97M-V's).", "of_which_eV": {"zero-point": -0.23, "spin–orbit": 0.0}, "dissociation_energy_of_PMe2(NHtBu)⁺_into_these_in_ωB97M-V_eV": 3.83}, {"dissociative ionisation": "e⁻ + PMe2(NHtBu) → PMe2 + NHtBu⁺ (rearranged) + 2 e⁻", "eV": {"ωB97M-V": 8.2, "PBE0-D3(BJ)": 8.04, "r²SCAN-D4": 7.96, "B2GP-PLYP-D3(BJ)": 8.11, "CCSD(T)": 8.3}, "agreement": "They agree on its sign, and span 0.34 eV (4% of ωB97M-V's).", "of_which_eV": {"zero-point": -0.07, "spin–orbit": 0.0}, "dissociation_energy_of_PMe2(NHtBu)⁺_into_these_in_ωB97M-V_eV": 0.98}, {"dissociative attachment": "e⁻ + PMe2(NHtBu) → PMe2⁻ + NHtBu", "eV": {"ωB97M-V": 2.68, "PBE0-D3(BJ)": 2.62, "r²SCAN-D4": 2.47, "B2GP-PLYP-D3(BJ)": 2.68, "CCSD(T)": 2.63}, "agreement": "They agree on its sign, and span 0.21 eV (8% of ωB97M-V's).", "of_which_eV": {"zero-point": -0.22, "spin–orbit": 0.0}}, {"dissociative attachment": "e⁻ + PMe2(NHtBu) → PMe2 + NHtBu⁻", "eV": {"ωB97M-V": 2.55, "PBE0-D3(BJ)": 2.49, "r²SCAN-D4": 2.29, "B2GP-PLYP-D3(BJ)": 2.47, "CCSD(T)": 2.45}, "agreement": "They agree on its sign, and span 0.26 eV (10% of ωB97M-V's).", "of_which_eV": {"zero-point": -0.23, "spin–orbit": 0.0}}, {"ion pair": "e⁻ + PMe2(NHtBu) → PMe2⁻ + NHtBu⁺ (rearranged) + e⁻", "eV": {"ωB97M-V": 7.59, "PBE0-D3(BJ)": 7.56, "r²SCAN-D4": 7.5, "B2GP-PLYP-D3(BJ)": 7.6, "CCSD(T)": 7.67}, "agreement": "They agree on its sign, and span 0.17 eV (2% of ωB97M-V's).", "of_which_eV": {"zero-point": -0.1, "spin–orbit": 0.0}}]}], "notes": ["In ωB97M-V the lowest dissociative ionisation here is e⁻ + PMe2(NHtBu) → PMe2 + NHtBu⁺ (rearranged) + 2 e⁻, at 8.20 eV. It's the lowest in the other methods too.", "Of the thresholds given, the lowest whose ion keeps its own bonds is e⁻ + PMe2(NHtBu) → PMe(NHtBu)⁺ + CH3 + 2 e⁻, at 9.07 eV.", "In ωB97M-V the lowest dissociative attachment here is e⁻ + PMe2(NHtBu) → PMe(NHtBu)⁻ + CH3, at 2.50 eV. It's the lowest in the other methods too."]}, "structures": [{"species": "PMe2(NHtBu)", "spin": "singlet", "in_ωB97X-D3(BJ)": {"parts": [{"part": "P", "count": 1, "Hirshfeld_charge_e": 0.14}, {"part": "Me", "count": 2, "distances_Å": {"P–C": 1.834}, "Hirshfeld_charge_e": -0.04}, {"part": "NHtBu", "count": 1, "distances_Å": {"P–N": 1.704}, "Hirshfeld_charge_e": -0.06}], "angles_degrees": {"C–P–C": [98], "C–P–N": [99, 103]}, "zero_point_energy_eV": 5.87, "atoms_Å": "P 0.000 0.000 0.000; C -1.834 -0.002 0.016; H -2.195 -0.627 0.848; H -2.244 1.014 0.132; H -2.204 -0.428 -0.928; C 0.277 0.885 1.592; H -0.056 0.252 2.430; H -0.275 1.840 1.634; H 1.349 1.088 1.725; C 2.747 1.409 -1.043; C 1.518 1.260 -1.956; C 1.413 2.475 -2.883; C 1.641 -0.017 -2.793; N 0.267 1.205 -1.175; H 2.662 2.315 -0.421; H 3.676 1.481 -1.632; H 2.837 0.537 -0.374; H 0.532 2.385 -3.537; H 1.318 3.408 -2.301; H 2.311 2.564 -3.514; H 0.771 -0.119 -3.460; H 2.556 0.010 -3.406; H 1.684 -0.906 -2.147; H -0.071 2.128 -0.932"}}, {"species": "PMe2(NHtBu)⁺", "spin": "doublet", "⟨S²⟩_in_ωB97M-V": 0.75, "starts_relaxed": {"by the learned potential": 26, "by DFT": 3}, "in_ωB97X-D3(BJ)": {"parts": [{"part": "P", "count": 1, "Hirshfeld_charge_e": 0.42, "Hirshfeld_spin": 0.54}, {"part": "Me", "count": 2, "distances_Å": {"P–C": 1.801}, "Hirshfeld_charge_e": 0.14, "Hirshfeld_spin": 0.1}, {"part": "NHtBu", "count": 1, "distances_Å": {"P–N": 1.634}, "Hirshfeld_charge_e": 0.3, "Hirshfeld_spin": 0.29}], "angles_degrees": {"C–P–C": [110], "C–P–N": [107, 113]}, "zero_point_energy_eV": 5.884, "atoms_Å": "P 0.000 0.000 0.000; C 0.846 0.730 1.412; H 0.400 1.709 1.642; H 0.795 0.074 2.290; H 1.902 0.858 1.129; C 0.197 1.060 -1.439; H -0.334 0.630 -2.300; H 1.268 1.118 -1.684; H -0.186 2.069 -1.223; C -2.470 0.161 2.533; C -2.307 -0.849 1.393; C -1.497 -2.072 1.835; C -3.674 -1.280 0.858; N -1.606 -0.170 0.249; H -3.015 1.054 2.193; H -1.500 0.478 2.944; H -3.042 -0.298 3.352; H -0.504 -1.796 2.221; H -1.368 -2.782 1.004; H -2.027 -2.588 2.649; H -4.249 -1.769 1.657; H -4.257 -0.411 0.512; H -3.569 -1.998 0.029; H -2.173 -0.069 -0.585"}}], "run_times": ["ωB97X-D3(BJ) relaxations of a neutral species, with its vibrations, and its single points in four functionals and with spin–orbit coupling, and its ions at that structure, its Hartree–Fock orbitals and its dipole in small fields, in PySCF, 2 runs (20 to 24 atoms): 773 to 1,046 s each on 8 vCPUs (Intel Xeon).", "CCSD(T) in a quadruple-zeta basis, in PySCF, 3 runs (24 atoms): 922 to 11,358 s each on 32 vCPUs (AMD EPYC, Intel Xeon).", "search over the ions' shapes, conformers and spins, with the learned potential OrbMol-v2, 5 runs (4 to 24 atoms): 24 to 116 s each on 4 vCPUs (AMD EPYC, Intel Xeon).", "ωB97X-D3(BJ) relaxations of a cation, with its vibrations, and its single points in four functionals and with spin–orbit coupling, in PySCF, 2 runs (20 to 24 atoms): 616 to 908 s each on 8 vCPUs (AMD EPYC).", "ωB97X-D3(BJ) relaxations of an anion, in PySCF (24 atoms): 198 s on 8 vCPUs (AMD EPYC).", "search over shapes, conformers and spins, with the learned potential OrbMol-v2 (20 atoms): 53 s on 4 vCPUs (AMD EPYC).", "CCSD(T) in a quadruple-zeta basis, in PySCF, 5 runs (20 atoms): 541 to 6,281 s each on 16 vCPUs (AMD EPYC, Intel Xeon).", "ωB97X-D3(BJ) relaxations of an anion, with its vibrations, and its single points in four functionals and with spin–orbit coupling, in PySCF (20 atoms): 907 s on 8 vCPUs (AMD EPYC).", "ωB97X-D3(BJ) relaxations of a neutral species, with its vibrations, and its single points in four functionals and with spin–orbit coupling, and its ions at that structure, its Hartree–Fock orbitals and its dipole in small fields, in PySCF, 3 runs (4 to 15 atoms): 35 to 925 s each on 4 vCPUs (AMD EPYC).", "CCSD(T) in a quadruple-zeta basis, in PySCF, 6 runs (4 to 9 atoms): 9 to 168 s each on 4 vCPUs (AMD EPYC).", "ωB97X-D3(BJ) relaxations of a cation, with its vibrations, and its single points in four functionals and with spin–orbit coupling, in PySCF, 3 runs (4 to 15 atoms): 17 to 662 s each on 4 vCPUs (AMD EPYC).", "ωB97X-D3(BJ) relaxations of an anion, with its vibrations, and its single points in four functionals and with spin–orbit coupling, in PySCF, 3 runs (4 to 15 atoms): 29 to 408 s each on 4 vCPUs (AMD EPYC, Intel Xeon).", "CCSD(T) in a quadruple-zeta basis, in PySCF, 6 runs (15 atoms): 171 to 1,075 s each on 8 vCPUs (AMD EPYC)."]}